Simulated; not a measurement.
{"series": "Capture at the levels of Ba_Hf–In_Hf in monoclinic HfO₂", "what_changes": "the charge", "about": "These values are gathered from the members' own records, and the series may have further members that aren't given here. A pair of members is compared in the methods that have both. The methods disagree on it if two put it in opposite orders, each by more than any stated margin, and it's otherwise too close to tell if one is within that margin. Signs are counted likewise. A percentage is null where the mean size is within the margin. Agreement between methods doesn't show that they're right.", "quantities": [{"quantity": "the level above the valence band, in eV", "methods_and_checks": ["DFT, in supercells of 120 to 224 sites, with the screened hybrid HSE06, r²SCAN with 1/ε∞ of exact exchange (DD-r²SCAN), the middle-range hybrid HISS and plain r²SCAN. Each has its own band edges and its own curves, along the line between the two charges' minima. A small v is a vacancy. HSE06's levels passed their lab check, missing 55 measured ones, mostly in Si, Ge and GaN, by 0.13 eV on average (10% of the gap), while HISS's and r²SCAN's failed it. HSE06's differences within a host missed by 0.14 eV, nearly their own mean size, its only three in oxides were about 0.4 eV too shallow, and no gate oxide or silicon nitride was checked."], "members": [{"member": "(0/-1)", "note": "Its own record has further notes. The search for starts, in HSE06 or r²SCAN, met a state well under its own lowest Ba_Hf–In_Hf(0), at this charge or another, in which the host had rearranged further or another defect had formed. That state wasn't taken as a start.", "HSE06": 0.85, "DD-r²SCAN": 1.32, "HISS": 1.33, "r²SCAN": 0.25}, {"member": "(-1/-2)", "note": "-2 is never the stable charge. Its own record has further notes.", "HSE06": 2.11, "DD-r²SCAN": 2.43, "HISS": 2.75, "r²SCAN": 1.14}, {"member": "(-2/-3)", "note": "-2 is never the stable charge. Its own record has further notes.", "HSE06": 2.1, "DD-r²SCAN": 2.58, "HISS": 2.61, "r²SCAN": 1.41}], "agreement": {"margin": 0.03, "all methods": {"on_each_member's_sign": {"disagree": 0}}, "DD-r²SCAN against HSE06": {"on_each_member's_sign": {"disagree": 0}, "on_each_pair's_order": {"disagree": 0}, "mean_difference": 0.423, "mean_absolute_difference_as_percent_of_the_mean_size": 25.1, "mean_absolute_difference_in_changes_between_members_as_percent_of_their_mean_size": 12.7}, "HISS against HSE06": {"on_each_member's_sign": {"disagree": 0}, "on_each_pair's_order": {"disagree": 0}, "mean_difference": 0.543, "mean_absolute_difference_as_percent_of_the_mean_size": 32.2, "mean_absolute_difference_in_changes_between_members_as_percent_of_their_mean_size": 12.7}, "r²SCAN against HSE06": {"on_each_member's_sign": {"disagree": 0}, "on_each_pair's_order": {"disagree": 0}, "mean_difference": -0.753, "mean_absolute_difference_as_percent_of_the_mean_size": 44.7, "mean_absolute_difference_in_changes_between_members_as_percent_of_their_mean_size": 29.4}}}, {"quantity": "the mean of the two charges' relaxation energies, in eV", "methods_and_checks": ["DFT, in supercells of 120 to 224 sites, with the screened hybrid HSE06, r²SCAN with 1/ε∞ of exact exchange (DD-r²SCAN), the middle-range hybrid HISS and plain r²SCAN. Each has its own band edges and its own curves, along the line between the two charges' minima. A small v is a vacancy. These missed their lab check: 20 in HSE06, mostly in GaN, were too large by 0.17 eV on average (53% of their mean), as an offset and not a factor, though changes within a host were good to 28%."], "members": [{"member": "(0/-1)", "note": "Its own record has further notes. HSE06's, DD-r²SCAN's and r²SCAN's rest on an extended curve.", "HSE06": 1.24, "DD-r²SCAN": 1.33, "HISS": 1.4}, {"member": "(-1/-2)", "note": "-2 is never the stable charge. Its own record has further notes. HSE06's, HISS's and r²SCAN's rest on an extended curve.", "HSE06": 3.22, "DD-r²SCAN": 3.35, "HISS": 3.71, "r²SCAN": 2.57}, {"member": "(-2/-3)", "note": "-2 is never the stable charge. Its own record has further notes.", "HSE06": 1.41, "DD-r²SCAN": 1.47, "HISS": 1.54, "r²SCAN": 1.19}]}, {"quantity": "the classical barrier to capturing an electron, in eV, where the level is in the gap and the curves give one under 2.5", "methods_and_checks": ["DFT, in supercells of 120 to 224 sites, with the screened hybrid HSE06, r²SCAN with 1/ε∞ of exact exchange (DD-r²SCAN), the middle-range hybrid HISS and plain r²SCAN. Each has its own band edges and its own curves, along the line between the two charges' minima. A small v is a vacancy. These missed their lab check: half of 16 in HSE06 were 0.12 to 2.3 eV where the measured activation energy is under 0.09, so a high one doesn't show that the real capture is slow."], "members": [{"member": "(0/-1)", "note": "Its own record has further notes."}, {"member": "(-1/-2)", "note": "-2 is never the stable charge. Its own record has further notes. HSE06's, HISS's and r²SCAN's rest on an extended curve.", "HSE06": 0.02, "DD-r²SCAN": 0.0, "HISS": 0.03, "r²SCAN": 0.0}, {"member": "(-2/-3)", "note": "-2 is never the stable charge. Its own record has further notes."}]}, {"quantity": "the classical barrier to capturing a hole, in eV, where the level is in the gap and the curves give one under 2.5", "methods_and_checks": ["DFT, in supercells of 120 to 224 sites, with the screened hybrid HSE06, r²SCAN with 1/ε∞ of exact exchange (DD-r²SCAN), the middle-range hybrid HISS and plain r²SCAN. Each has its own band edges and its own curves, along the line between the two charges' minima. A small v is a vacancy. These missed their lab check: half of 16 in HSE06 were 0.12 to 2.3 eV where the measured activation energy is under 0.09, so a high one doesn't show that the real capture is slow."], "members": [{"member": "(0/-1)", "note": "Its own record has further notes. HSE06's, DD-r²SCAN's and r²SCAN's rest on an extended curve.", "HSE06": 0.01, "DD-r²SCAN": 0.0, "HISS": 0.0, "r²SCAN": 0.08}, {"member": "(-1/-2)", "note": "-2 is never the stable charge. Its own record has further notes.", "HSE06": 0.02, "DD-r²SCAN": 0.0, "HISS": 0.01, "r²SCAN": 0.06}, {"member": "(-2/-3)", "note": "-2 is never the stable charge. Its own record has further notes. HSE06's, HISS's and r²SCAN's rest on an extended curve."}]}]}